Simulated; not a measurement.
{"formula": "La2Pd4Pt2Si", "space_group": "I4/mmm", "property": "Bader charges", "method": {"name": "r²SCAN, with Bader's analysis of the density", "program": "our DFT code", "known_error": "In our tests on over 100 crystals, our DFT code's and VASP's mean charges of an element differed by 0.01 e in the median, and by about 0.3 e at most, in perchlorates, where our DFT code's match a calculation with all the electrons."}, "notes": ["A Bader charge is not an oxidation state: in a salt it's usually smaller, and in an alloy it also counts how the atoms share the space.", "Our own script averages the atoms' charges, and gives any maximum of the density on a bond between two like atoms of a non-metal or metalloid to those atoms.", "Electrons between the atoms, as in an electride, count as an atom's unless the density has a maximum there.", "The values leave out spin–orbit coupling."], "values": {"mean_charges_e": {"La": 1.66, "Pd": -0.55, "Pt": -1.11, "Si": 1.13}, "mean_basin_volumes_Å3": {"La": 19.3, "Pd": 19.1, "Pt": 22.6, "Si": 9.8}}, "structure": {"cell": {"a": 6.218, "c": 8.792}, "sites": [["La", "4d", 0, 0.5, 0.25], ["Pd", "8h", 0.2736, 0.2736, 0], ["Pt", "4e", 0, 0, 0.2669], ["Si", "2a", 0, 0, 0]], "relaxed_in": "r²SCAN", "starting_structure": "a calculated one from the Alexandria database"}, "ground_state": {"method": "r²SCAN", "program": "our DFT code", "energy_above_hull_meV_per_atom": 35, "magnetic_order": "none"}, "run_times": {"this_property": ["Our DFT code, r²SCAN single point with Bader charges (9 atoms, 8×8×8 k-mesh): 27 s on 4 vCPUs (AMD EPYC)."]}}